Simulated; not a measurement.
{"material": "NiAl(110) on W₂C(111) (ζ-Fe₂N structure)", "family": "metal films on conducting carbides and nitrides", "design": {"metal": "NiAl(110)", "substrate": "W2C(111)"}, "interface": "NiAl(110) on W₂C(111) (ζ-Fe₂N structure)", "metal_structure": "caesium chloride", "model": "A clean film on a clean face, at 0 K. It is strained to a common cell with at least six of its atoms to a layer, and never to a smaller one or a multiple of that, even where the two lattices match, so it usually meets the face at many different sites. The work of adhesion is the work to part them, or twice the metal's surface energy if that is less. The contact angle follows from it by the Young–Dupré equation.", "method": "r²SCAN+rVV10 with PAW at 450 eV, in the DFT code. The learned potential PET-MAD searched for the face's reconstruction and the film's placing, and DFT relaxed the lowest that it found, with the ceramic's lower half held and the film's outer layers rigid. There is no dipole correction. The metal's surface energy is for the film's own strain, by r²SCAN+rVV10, with its own PAW datasets and a smooth cutoff centred on 480 eV. The crystal was strained in the plane as the film is, and its planes' spacing was relaxed. A slab of eight such planes, with one cell in the plane and so no room to reconstruct, was relaxed, and counted from that crystal. With no strain that method gives 2.00 J/m², against 2.00 at 450 eV in the DFT code. Each material's crystal, the ceramic's surface energy and an insulator's band edges were calculated once beforehand, and aren't among this design's timed runs. The crystals and edges are from the DFT code, and a surface energy whose method isn't given above is from the DFT code.", "check_against_measurements": {"summary": "The work of adhesion was compared with published wetting, mostly read at second hand (Samsonov 1980, Xiao 1996, Nicholas 1998, Frage 2002, and others). Nearly all is of liquid drops, whose works were divided by 0.78, the median ratio of the liquids' measured tensions to the calculated surface energies. Only six pairs on these crystals were scored, too few for a verdict. Changes between Ag, Cu, Co and Ni on TiN were 0.89 J/m² off, against 1.68 for predicting none. The one change of substrate was 2.7 J/m² off, against a single doubtful angle for Co on ZrN, so the least change is supported only for a change of metal. On TiN and TiC, Ag, Cu, Co and Sn came out 0.5 to 1.2 J/m² too high. Pairs that reacted in the laboratory or were disputed were left out, though some are allowed here, such as Co on TiC. The angle was not scored, and the height is unchecked. Those six are all on the rock salt structure. Two that were found later, Cu on Mo₂C and Ag on Ti₂SnC, were missed by 0.1 and 0.2 J/m². The second was calculated to wet fully, so its value is just twice silver's surface energy. The other structures are unchecked, as are films of Sb, Bi and compounds.", "properties": {"work of adhesion": {"bar": "missed, with an error in a change of 1.30 J/m² where at most 0.45 was allowed, on 4 independent changes where 8 were needed", "least_change_taken_as_resolved": "1.5 J/m²"}}}, "warnings": ["The film is perfectly ordered, and none of its elements is let gather at a face. Its contact angle is only formal."], "caution": "Some of these results are doubtful; see the notes after them.", "work_of_adhesion_J_per_m2": 3.01, "work_to_part_J_per_m2": 3.01, "work_to_part_before_sides_relax_J_per_m2": 3.8, "work_to_part_by_PET_MAD_J_per_m2": 2.51, "given_back_as_sides_relax_J_per_m2": {"film": 0.49, "ceramic": 0.29}, "contact_angle_degrees": 53, "metal_surface_energy_J_per_m2": 1.88, "ceramic_surface_energy_mean_of_both_faces_J_per_m2": 3.06, "first_layer_above_highest_ceramic_atom_angstrom": 1.78, "first_layer_to_nearest_ceramic_atom": {"Al–W": {"least_angstrom": 2.63, "mean_angstrom": 2.76, "film_atoms": 9, "film_atoms_near_the_least": 9, "near_means_within_angstrom": 0.35}, "Al–C": {"least_angstrom": 2.18, "mean_angstrom": 2.84, "film_atoms": 9, "film_atoms_near_the_least": 2, "near_means_within_angstrom": 0.35}, "Ni–W": {"least_angstrom": 2.33, "mean_angstrom": 2.77, "film_atoms": 9, "film_atoms_near_the_least": 5, "near_means_within_angstrom": 0.35}, "Ni–C": {"least_angstrom": 2.87, "mean_angstrom": 3.29, "film_atoms": 9, "film_atoms_near_the_least": 4, "near_means_within_angstrom": 0.35}}, "in_the_top_angstrom_of_a_cell_of_the_bare_face": "3 W and 3 C", "area_angstrom2": 98.1, "film_principal_strains": [0.0102, -0.0651], "angle_as_laid_between_film_shortest_in_plane_bond_and_face_shortest_repeat_degrees": 18.7, "k_mesh": [4, 2, 1], "crystals": ["W₂C is indexed in Pbcn, with a = 4.710 Å, b = 6.064 Å, c = 5.195 Å, as DFT relaxed it. It started from the Materials Project's entry mp-2034, which PET-MAD relaxed first.", "NiAl is indexed in Pm-3m, with a = 2.857 Å, as DFT relaxed it. It started from the Crystallography Open Database's entry 9008802, which PET-MAD relaxed first."], "structure_relaxed_by_PET_MAD": {"cell_angstrom": [[7.013, 0.0, 0.0], [0.685, 13.993, 0.0], [0.0, 0.0, 27.189]], "elements": ["W", "W", "W", "W", "C", "C", "C", "C", "W", "W", "W", "W", "C", "C", "C", "C", "W", "W", "W", "W", "W", "W", "W", "W", "W", "W", "W", "W", "C", "C", "C", "C", "W", "W", "W", "W", "C", "C", "C", "C", "W", "W", "W", "W", "W", "W", "W", "W", "W", "W", "W", "W", "C", "C", "C", "C", "W", "W", "W", "W", "C", "C", "C", "C", "W", "W", "W", "W", "W", "W", "W", "W", "Al", "Al", "Al", "Al", "Al", "Al", "Al", "Al", "Al", "Ni", "Ni", "Ni", "Ni", "Ni", "Ni", "Ni", "Ni", "Ni", "Al", "Al", "Al", "Al", "Al", "Al", "Al", "Al", "Al", "Ni", "Ni", "Ni", "Ni", "Ni", "Ni", "Ni", "Ni", "Ni", "Al", "Al", "Al", "Al", "Al", "Al", "Al", "Al", "Al", "Ni", "Ni", "Ni", "Ni", "Ni", "Ni", "Ni", "Ni", "Ni", "Al", "Al", "Al", "Al", "Al", "Al", "Al", "Al", "Al", "Ni", "Ni", "Ni", "Ni", "Ni", "Ni", "Ni", "Ni", "Ni"], "positions_angstrom": [[0.336, 6.706, 5.623], [4.184, 13.702, 5.623], [2.642, 4.711, 5.773], [6.491, 11.707, 5.773], [2.204, 1.266, 5.622], [6.052, 8.263, 5.622], [0.563, 4.571, 5.5], [4.412, 11.567, 5.5], [5.583, 4.457, 6.158], [2.419, 11.454, 6.158], [0.819, 2.601, 6.373], [4.668, 9.598, 6.373], [4.114, 6.001, 6.308], [0.95, 12.998, 6.308], [5.733, 2.38, 6.342], [2.569, 9.376, 6.342], [3.662, 2.369, 6.717], [0.498, 9.366, 6.717], [5.795, 0.372, 6.924], [2.631, 7.369, 6.924], [1.677, 0.063, 7.44], [5.526, 7.06, 7.44], [0.806, 5.139, 7.73], [4.655, 12.136, 7.73], [3.631, 4.931, 8.267], [7.48, 11.927, 8.267], [5.86, 3.022, 8.517], [2.696, 10.019, 8.517], [3.779, 2.855, 8.732], [0.615, 9.852, 8.732], [2.195, 6.405, 8.719], [6.044, 13.402, 8.719], [1.697, 2.727, 8.983], [5.546, 9.723, 8.983], [3.946, 0.824, 9.302], [0.782, 7.821, 9.302], [0.277, 4.201, 9.532], [4.126, 11.198, 9.532], [1.859, 0.703, 9.532], [5.708, 7.7, 9.532], [6.791, 0.559, 9.726], [3.624, 7.562, 9.722], [5.821, 5.645, 10.039], [2.657, 12.639, 10.048], [1.759, 5.302, 10.508], [5.608, 12.311, 10.514], [3.94, 3.493, 10.75], [0.778, 10.513, 10.743], [6.791, 3.185, 11.252], [3.591, 10.166, 11.24], [2.046, 1.272, 11.592], [5.881, 8.27, 11.608], [6.945, 1.085, 11.711], [3.762, 8.074, 11.712], [7.0, 3.826, 13.411], [3.771, 10.788, 13.321], [4.835, 0.929, 11.951], [1.654, 7.919, 11.999], [3.954, 6.002, 12.187], [0.796, 13.016, 12.261], [3.497, 2.367, 12.621], [7.341, 9.412, 12.58], [1.904, 5.901, 12.574], [5.734, 12.936, 12.611], [6.859, 5.767, 12.695], [3.674, 12.743, 12.624], [2.052, 3.821, 13.018], [5.852, 10.842, 12.964], [4.916, 3.742, 13.367], [1.672, 10.721, 13.463], [6.968, 1.771, 13.624], [3.85, 8.745, 13.648], [4.769, 15.494, 14.839], [6.878, 17.154, 15.713], [4.591, 20.138, 14.976], [9.207, 18.632, 15.562], [7.129, 21.896, 14.437], [4.997, 24.867, 15.447], [9.688, 23.283, 15.662], [7.448, 26.43, 15.052], [9.228, 13.864, 14.756], [4.395, 13.3, 15.674], [6.992, 14.686, 15.752], [4.485, 17.81, 15.641], [9.326, 16.178, 15.646], [6.929, 19.644, 15.604], [5.108, 22.359, 15.888], [9.236, 21.016, 15.536], [7.347, 24.062, 15.6], [9.686, 25.698, 15.824], [5.632, 14.009, 17.615], [8.069, 15.557, 17.664], [5.782, 18.697, 17.589], [10.423, 17.094, 17.653], [8.213, 20.245, 17.593], [6.154, 23.353, 17.682], [10.644, 21.725, 17.633], [8.487, 24.88, 17.655], [10.937, 26.454, 17.651], [10.351, 14.779, 17.638], [5.724, 16.337, 17.674], [10.513, 19.428, 17.547], [8.104, 17.909, 17.651], [5.953, 20.995, 17.737], [10.852, 24.093, 17.665], [8.397, 22.56, 17.641], [6.207, 25.677, 17.545], [7.936, 13.213, 17.65], [4.529, 15.557, 19.668], [6.943, 17.112, 19.668], [4.757, 20.222, 19.668], [9.356, 18.667, 19.668], [7.171, 21.776, 19.668], [4.986, 24.886, 19.668], [9.585, 23.331, 19.668], [7.399, 26.441, 19.668], [9.128, 14.002, 19.668], [4.415, 13.225, 19.668], [6.829, 14.78, 19.668], [4.643, 17.889, 19.668], [9.242, 16.334, 19.668], [7.057, 19.444, 19.668], [4.872, 22.554, 19.668], [9.47, 20.999, 19.668], [7.285, 24.109, 19.668], [9.699, 25.664, 19.668], [5.622, 14.002, 21.689], [8.035, 15.557, 21.689], [5.85, 18.667, 21.689], [10.449, 17.112, 21.689], [8.264, 20.222, 21.689], [6.078, 23.331, 21.689], [10.677, 21.776, 21.689], [8.492, 24.886, 21.689], [10.906, 26.441, 21.689], [10.335, 14.78, 21.689], [5.736, 16.335, 21.689], [10.563, 19.444, 21.689], [8.15, 17.889, 21.689], [5.964, 20.999, 21.689], [10.792, 24.109, 21.689], [8.378, 22.554, 21.689], [6.192, 25.664, 21.689], [7.921, 13.225, 21.689]]}, "structure_relaxed_by_DFT": {"cell_angstrom": [[7.013, 0.0, 0.0], [0.685, 13.993, 0.0], [0.0, 0.0, 27.189]], "elements": ["W", "W", "W", "W", "C", "C", "C", "C", "W", "W", "W", "W", "C", "C", "C", "C", "W", "W", "W", "W", "W", "W", "W", "W", "W", "W", "W", "W", "C", "C", "C", "C", "W", "W", "W", "W", "C", "C", "C", "C", "W", "W", "W", "W", "W", "W", "W", "W", "W", "W", "W", "W", "C", "C", "C", "C", "W", "W", "W", "W", "C", "C", "C", "C", "W", "W", "W", "W", "W", "W", "W", "W", "Al", "Al", "Al", "Al", "Al", "Al", "Al", "Al", "Al", "Ni", "Ni", "Ni", "Ni", "Ni", "Ni", "Ni", "Ni", "Ni", "Al", "Al", "Al", "Al", "Al", "Al", "Al", "Al", "Al", "Ni", "Ni", "Ni", "Ni", "Ni", "Ni", "Ni", "Ni", "Ni", "Al", "Al", "Al", "Al", "Al", "Al", "Al", "Al", "Al", "Ni", "Ni", "Ni", "Ni", "Ni", "Ni", "Ni", "Ni", "Ni", "Al", "Al", "Al", "Al", "Al", "Al", "Al", "Al", "Al", "Ni", "Ni", "Ni", "Ni", "Ni", "Ni", "Ni", "Ni", "Ni"], "positions_angstrom": [[0.336, 6.706, 5.623], [4.184, 13.702, 5.623], [2.642, 4.711, 5.773], [6.491, 11.707, 5.773], [2.204, 1.266, 5.622], [6.052, 8.263, 5.622], [0.563, 4.571, 5.5], [4.412, 11.567, 5.5], [5.583, 4.457, 6.158], [2.419, 11.454, 6.158], [0.819, 2.601, 6.373], [4.668, 9.598, 6.373], [4.114, 6.001, 6.308], [0.95, 12.998, 6.308], [5.733, 2.38, 6.342], [2.569, 9.376, 6.342], [3.662, 2.369, 6.717], [0.498, 9.366, 6.717], [5.795, 0.372, 6.924], [2.631, 7.369, 6.924], [1.677, 0.063, 7.44], [5.526, 7.06, 7.44], [0.806, 5.139, 7.73], [4.655, 12.136, 7.73], [3.631, 4.931, 8.267], [7.48, 11.927, 8.267], [5.86, 3.022, 8.517], [2.696, 10.019, 8.517], [3.779, 2.855, 8.732], [0.615, 9.852, 8.732], [2.195, 6.405, 8.719], [6.044, 13.402, 8.719], [1.697, 2.727, 8.983], [5.546, 9.723, 8.983], [3.946, 0.824, 9.302], [0.782, 7.821, 9.302], [0.277, 4.201, 9.532], [4.126, 11.198, 9.532], [1.859, 0.703, 9.532], [5.708, 7.7, 9.532], [6.787, 0.573, 9.714], [3.618, 7.576, 9.721], [5.846, 5.644, 10.072], [2.678, 12.638, 10.065], [1.782, 5.3, 10.485], [5.62, 12.303, 10.494], [3.944, 3.521, 10.751], [0.793, 10.544, 10.738], [6.79, 3.188, 11.248], [3.613, 10.169, 11.244], [2.017, 1.271, 11.586], [5.86, 8.256, 11.597], [6.923, 1.088, 11.696], [3.757, 8.082, 11.698], [6.946, 3.835, 13.418], [3.742, 10.785, 13.302], [4.81, 0.95, 11.928], [1.653, 7.952, 11.998], [3.93, 6.015, 12.225], [0.79, 13.015, 12.271], [3.478, 2.374, 12.63], [7.308, 9.421, 12.557], [1.875, 5.932, 12.562], [5.705, 12.961, 12.57], [6.839, 5.772, 12.681], [3.644, 12.743, 12.61], [1.998, 3.817, 12.979], [5.847, 10.856, 12.936], [4.869, 3.764, 13.362], [1.636, 10.723, 13.45], [7.0, 1.79, 13.597], [3.872, 8.757, 13.63], [4.795, 15.506, 14.948], [6.903, 17.157, 15.695], [4.607, 20.198, 15.051], [9.236, 18.652, 15.535], [7.111, 21.893, 14.472], [4.958, 24.892, 15.415], [9.667, 23.293, 15.64], [7.427, 26.439, 15.055], [9.222, 13.864, 14.749], [4.38, 13.273, 15.627], [7.036, 14.692, 15.717], [4.516, 17.831, 15.614], [9.356, 16.211, 15.6], [6.946, 19.608, 15.557], [5.071, 22.446, 15.886], [9.222, 21.022, 15.495], [7.329, 24.073, 15.556], [9.666, 25.717, 15.797], [5.636, 14.017, 17.549], [8.083, 15.564, 17.617], [5.79, 18.704, 17.541], [10.433, 17.108, 17.608], [8.213, 20.25, 17.54], [6.16, 23.378, 17.649], [10.625, 21.729, 17.583], [8.478, 24.885, 17.608], [10.933, 26.464, 17.608], [10.366, 14.792, 17.557], [5.732, 16.343, 17.643], [10.518, 19.442, 17.51], [8.114, 17.916, 17.615], [5.944, 21.009, 17.67], [10.841, 24.095, 17.628], [8.38, 22.565, 17.603], [6.202, 25.692, 17.489], [7.928, 13.22, 17.624], [4.53, 15.563, 19.618], [6.944, 17.118, 19.618], [4.758, 20.228, 19.618], [9.357, 18.673, 19.618], [7.172, 21.782, 19.618], [4.986, 24.892, 19.618], [9.586, 23.337, 19.618], [7.4, 26.447, 19.618], [9.129, 14.008, 19.618], [4.416, 13.231, 19.618], [6.829, 14.786, 19.618], [4.644, 17.895, 19.618], [9.243, 16.34, 19.618], [7.058, 19.45, 19.618], [4.872, 22.56, 19.618], [9.471, 21.005, 19.618], [7.286, 24.115, 19.618], [9.7, 25.67, 19.618], [5.623, 14.008, 21.639], [8.036, 15.563, 21.639], [5.851, 18.673, 21.639], [10.45, 17.118, 21.639], [8.264, 20.228, 21.639], [6.079, 23.337, 21.639], [10.678, 21.782, 21.639], [8.493, 24.892, 21.639], [10.906, 26.447, 21.639], [10.336, 14.786, 21.639], [5.737, 16.341, 21.639], [10.564, 19.45, 21.639], [8.15, 17.895, 21.639], [5.965, 21.005, 21.639], [10.792, 24.115, 21.639], [8.379, 22.56, 21.639], [6.193, 25.67, 21.639], [7.922, 13.231, 21.639]]}, "notes_on_the_results": {"warnings": ["The first layer has been pulled out of shape. For 1 of its 9 Al, the nearest atom of the film's other layers is 3.45 Å away, against 2.48 Å as it was laid. Parting the film just behind that layer wasn't calculated.", "To fit the cell, the film's area is reduced by over 5%. The metal's surface energy is that strained film's. The comparison with measurements used unstrained ones, so it doesn't test this one.", "The work to part, the contact angle and any cap on the work of adhesion are the strained film's too. A thick film or a drop would shed the strain, and its values would need a less strained cell."]}, "run_times": ["search of a film's placings with PET-MAD (144 atoms): 158 s on 16 vCPUs (AMD EPYC).", "r²SCAN+rVV10 relaxation of a slab, 5 runs (72 to 144 atoms): 56 to 588 s each on 16 vCPUs (AMD EPYC, Intel Xeon).", "r²SCAN+rVV10 relaxation of a metal's crystal and slab, 2 runs (16 atoms): 19 to 259 s each on 16 vCPUs (AMD EPYC, Intel Xeon)."]}